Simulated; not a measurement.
{"material": "amorphous Zr₃₈Nb₃₅Ti₂₇", "family": "amorphous metals", "design": {"base": "Zr", "second": "Nb", "second_percent": 35, "third": "Ti", "third_percent": 27, "fourth": null, "fourth_percent": 0}, "nominal_atomic_percent": {"Nb": 35.0, "Ti": 27.0, "Zr": 38.0}, "method": "The learned potential PET-MAD-S 1.6 cooled 6 melts of about 100 atoms (starting temperature 1900 to 2100 K) at 15 to 140 K/ps, with its pressure corrected to DFT's, to 45% of their starting temperature, and then to 300 K in a few ps. r²SCAN then relaxed each glass's atoms and volume at 0 K. So fast a quench leaves more disorder than a real glass has, and the composition may really crystallise or unmix. VASP then calculated the cells in r²SCAN at one k-point, without spin. A cell counts as relaxed if no force is over 0.15 eV/Å. A learned potential proposes how the ions follow a strain, and directions in which it slides are pinned. That can leave one cell's modulus a fifth too high. The moduli are Voigt's averages, an upper bound. Neighbours are counted within the mean of their solid-angle shells, and their means are over the atoms. The mean bond length averages each kind of bond's median. In the list of neighbours alone, the pairs of Zr with any metal are instead counted up to the first minimum in each pair's radial distribution function, pooled over our metallic glasses: 4.14 Å for Nb–Zr, 4.06 Å for Ti–Zr and 4.18 Å for Zr–Zr. Those minima are broad, and cutoffs that were 0.1 Å shorter would lower the count around Zr by 2%. The longest of those pairs needn't touch. The solid-angle shells leave out a large atom's furthest neighbours, so the mean coordination number is under this list's average of 13.4, and the mean bond length is shorter than it would be over this list's pairs. Counts up to those minima weren't in the check against measurements. The formation energy is from the elements' crystals and molecules, whose runs had their own cutoff and k-meshes, with no correction.", "check_against_measurements": {"summary": "Against measurements on amorphous metals, this method's mean error, and its root-mean-square error in a change, were: density 3% high and 9% (31 cases); Young's modulus 9% low and 17% (58 cases, and 2 with no value). Over amorphous materials of all sorts, they were 1% high and 2% for 50 bond lengths, and 1% high and 13% for 53 coordination numbers. No formation energy or thermal conductivity was compared. Magnetisations were compared almost only for alloys rich in Fe, Co and Ni. The spins start parallel, so a dilute alloy can keep a moment here and really be no ferromagnet, as Co₄₅Y₅₅ did, with 0.12 T.", "properties": {"density": {"bar": "missed, with an error in a change of 9%, against a bar of 5.5% and 80% for predicting no change", "least_change_taken_as_resolved": "10%"}, "Young's modulus": {"bar": "missed, with an error in a change of 17% (20% among films), against a bar of 11% and 81% for predicting no change", "least_change_taken_as_resolved": "22%"}}}, "density_g_per_cm3": {"mean": 6.682, "standard_error": 0.006, "cells": 6}, "youngs_modulus_gpa": null, "mean_coordination": {"mean": 12.537, "standard_error": 0.04, "cells": 6}, "mean_bond_length_angstrom": {"mean": 3.061, "standard_error": 0.003, "cells": 6}, "formation_energy_ev_per_atom": {"mean": 0.158, "standard_error": 0.003, "cells": 6}, "reuss_lower_bound_on_youngs_modulus_gpa": null, "neighbours": {"Nb": {"Nb": {"number": 3.81, "median_distance_angstrom": 2.957}, "Ti": {"number": 3.419, "median_distance_angstrom": 2.936}, "Zr": {"number": 5.548, "median_distance_angstrom": 3.141}}, "Ti": {"Nb": {"number": 4.432, "median_distance_angstrom": 2.936}, "Ti": {"number": 3.037, "median_distance_angstrom": 2.935}, "Zr": {"number": 5.123, "median_distance_angstrom": 3.113}}, "Zr": {"Nb": {"number": 5.11, "median_distance_angstrom": 3.141}, "Ti": {"number": 3.64, "median_distance_angstrom": 3.113}, "Zr": {"number": 5.781, "median_distance_angstrom": 3.265}}}, "notes_on_the_results": {"why_null": "Values of youngs_modulus_gpa and reuss_lower_bound_on_youngs_modulus_gpa that aren't known to be sound are left out.", "remarks": ["5 of the 6 melts showed Bragg peaks at first, and ended amorphous only when cooled again, faster."]}, "run_times": ["melt and quench on the learned potential PET-MAD-S 1.6 (with VASP's single points, to correct its pressure), 6 runs (97 to 103 atoms): 4,268 to 13,784 s each on 4 vCPUs (Intel Xeon).", "r²SCAN relaxation in VASP, 6 runs (97 to 103 atoms): 1,801 to 4,668 s each on 16 vCPUs (AMD EPYC, Intel Xeon).", "r²SCAN elastic constants in VASP, 6 runs (97 to 103 atoms): 2,997 to 4,761 s each on 16 vCPUs (AMD EPYC)."]}